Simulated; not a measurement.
{"formula": "C10H10AuClN2S2", "space_group": "C2/c", "property": "orbital make-up of the electronic states", "method": {"name": "r²SCAN+rVV10, with Löwdin's projections of the states", "program": "our DFT code", "known_error": "In our tests on 61 crystals, our DFT code and VASP agreed within 0.05 eV on a centre and 1 point on a share nine times in ten, but another choice of orbitals often changes a share by 10 to 60% of itself, and typically moves a centre by 0.1 eV, or by 0.3 for an early metal's d and 0.7 for a metal's p."}, "notes": ["Our DFT code projects the states on free atoms' orbitals, made orthogonal by Löwdin's method, and our own script averages over energy, so counts and shares are approximate.", "A shell's centre is the mean energy of the middle 80% of its filled states, over all its element's atoms, and its marks are the means around their 10% and 90% points. Its count includes its share of the bonds, so a formally empty shell has one too.", "Energies are from the valence-band top, and states are counted down to −12 eV. A shell may have gaps between its marks, so its centre is a mean and needn't be a level. Weight in a distant band can pull a mark far out, and the centre too.", "The shares of the highest filled and the lowest empty state are means over any states that are degenerate with them. Those within 0.3 eV can differ, since a flatter band nearby can outweigh that state.", "The rest of the states lies in shells that aren't named, such as most elements' outer s, or in no orbital, as between the atoms. Most metals' empty p shells aren't projected on, so their neighbours' counts and shares take in part of that weight.", "These states are calculated without spin–orbit coupling, which would split Au 5d.", "The remaining notes are on the crystal's structure and ground state.", "In a crystal of molecules, the gap in r²SCAN+rVV10 was typically 35 to 45% narrower than by G₀W₀ in our tests."], "caution": "Some of these results are doubtful; see the notes after them.", "structure": {"cell": {"a": 10.021, "b": 10.643, "c": 11.61, "beta": 97.54}, "sites": [["N", "8f", 0.2135, 0.0669, 0.3977], ["H", "8f", 0.013, 0.3161, 0.8586], ["H", "8f", 0.1303, 0.0251, 0.3487], ["H", "8f", 0.1317, 0.0435, 0.5517], ["H", "8f", 0.1651, 0.3726, 0.3267], ["H", "8f", 0.1977, 0.4053, 0.7507], ["Au", "4c", 0.25, 0.25, 0], ["C", "8f", 0.0564, 0.3397, 0.4738], ["C", "8f", 0.0673, 0.3499, 0.5958], ["C", "8f", 0.1676, 0.3799, 0.4201], ["C", "8f", 0.1829, 0.3966, 0.6569], ["C", "8f", 0.2198, 0.0737, 0.514], ["S", "8f", 0.081, 0.2774, 0.1121], ["Cl", "4e", 0, 0.9157, 0.25]], "relaxed_in": "r²SCAN+rVV10", "starting_structure": "a measured one from the Crystallography Open Database"}, "values": {"filled_shells": {"N 2p": {"electrons_per_atom": 3.1, "centre_eV": -6.73, "lower_mark_eV": -10.0, "upper_mark_eV": -2.4}, "H 1s": {"electrons_per_atom": 0.6, "centre_eV": -6.83, "lower_mark_eV": -10.2, "upper_mark_eV": -4.5}, "Au 5d": {"electrons_per_atom": 9.6, "centre_eV": -2.62, "lower_mark_eV": -4.5, "upper_mark_eV": -1.5}, "C 2p": {"electrons_per_atom": 2.6, "centre_eV": -5.56, "lower_mark_eV": -9.3, "upper_mark_eV": -2.2}, "S 3p": {"electrons_per_atom": 4.3, "centre_eV": -2.55, "lower_mark_eV": -6.2, "upper_mark_eV": -0.4}, "Cl 3p": {"electrons_per_atom": 5.7, "centre_eV": -1.53, "lower_mark_eV": -2.1, "upper_mark_eV": -1.2}}, "shares_within_0.3_eV_of_the_valence_band_top_percent": {"S 3p": 54, "C 2p": 18, "Au 5d": 17, "N 2p": 8, "Cl 3p": 1, "the rest": 1}, "shares_within_0.3_eV_of_the_conduction_band_bottom_percent": {"C 2p": 64, "N 2p": 19, "S 3p": 8, "H 1s": 1, "the rest": 8}, "shares_of_the_highest_filled_state_percent": {"S 3p": 57, "C 2p": 18, "Au 5d": 17, "N 2p": 6, "Cl 3p": 1, "the rest": 1}, "shares_of_the_lowest_empty_state_percent": {"C 2p": 64, "N 2p": 21, "S 3p": 5, "H 1s": 2, "the rest": 7}}, "ground_state": {"method": "r²SCAN+rVV10", "program": "our DFT code", "energy_above_hull_meV_per_atom": 188, "magnetic_order": "none"}, "notes_on_the_results": {"notes": ["What a shell has below the lowest energy that is counted, as in the 2s bands of N, O and F, is left out, so its count can be short. That limit may run through a band here, so the marks and centres of H 1s may depend on it."]}, "run_times": {"this_property": ["Our DFT code, r²SCAN+rVV10 single point with density of states (52 atoms, 48 k-points, 320-point k-mesh for the density of states): 2.3 min on 16 vCPUs (Intel Xeon)."]}}